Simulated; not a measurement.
{"material": "amorphous Ga₆₅In₂₇Zn₈ oxide", "nominal_atomic_percent": {"Ga": 26.42, "In": 10.98, "O": 59.35, "Zn": 3.25}, "how_its_cells_were_made": "The learned potential PET-MAD-S 1.6 cooled 6 melts of about 101 atoms (starting temperature 2900 to 3600 K) at 65 to 79 K/ps, with its pressure corrected to DFT's, to 45% of their starting temperature, and then to 300 K in a few ps. VASP, in r²SCAN+rVV10 without spin, then relaxed each glass's atoms and volume at 0 K. Springs kept the hot anions from pairing. So fast a quench leaves more disorder than a real glass has, and the composition may really crystallise or unmix.", "cell": "Number 1 of 6. One cell's values scatter about the glass's.", "atoms_in_the_cell": {"Ga": 27, "In": 11, "O": 60, "Zn": 3}, "structure": {"method": "A learned potential's quench, last relaxed in r²SCAN+rVV10 by our DFT code.", "cubic_cell_side_angstrom": 10.764, "positions_angstrom": {"Ga": [[3.74, 10.66, 2.48], [9.61, 2.01, 10.02], [4.29, 1.05, 7.54], [3.55, 5.84, 3.79], [6.54, 8.5, 7.36], [5.01, 4.59, 6.04], [9.39, 10.28, 4.37], [8.95, 0.11, 7.55], [7.45, 4.48, 0.22], [3.62, 8.5, 8.11], [9.41, 9.51, 10.65], [8.79, 6.71, 9.05], [0.44, 5.42, 4.22], [2.21, 2.99, 5.95], [9.61, 2.08, 5.32], [5.22, 3.69, 9.27], [10.57, 4.62, 7.15], [5.44, 2.51, 1.59], [2.8, 5.47, 8.15], [1.0, 1.06, 0.95], [2.12, 2.39, 9.19], [0.45, 8.76, 8.59], [3.47, 7.84, 1.46], [1.38, 0.1, 4.02], [7.41, 4.42, 3.89], [0.42, 8.2, 2.48], [4.38, 9.96, 5.26]], "In": [[6.46, 1.39, 4.51], [1.83, 8.15, 5.7], [9.4, 2.24, 2.3], [6.1, 7.74, 10.69], [6.93, 10.19, 1.91], [9.1, 7.4, 5.74], [7.6, 3.05, 7.44], [8.51, 6.87, 2.17], [2.36, 2.95, 3.09], [6.49, 0.42, 9.5], [6.09, 7.59, 4.04]], "O": [[3.6, 3.85, 5.12], [0.37, 2.91, 9.52], [4.96, 0.82, 5.87], [6.71, 3.95, 5.75], [3.01, 9.75, 4.05], [7.07, 4.26, 9.08], [1.78, 10.75, 2.17], [4.51, 4.74, 7.83], [7.78, 6.29, 4.26], [10.19, 5.71, 5.74], [2.92, 7.01, 7.21], [0.35, 9.2, 4.11], [0.11, 8.17, 6.88], [10.11, 10.25, 8.95], [2.29, 1.53, 4.73], [6.23, 2.98, 3.21], [8.95, 3.33, 4.01], [5.63, 3.91, 0.41], [6.75, 8.09, 2.04], [10.47, 1.07, 3.85], [4.22, 9.55, 1.02], [4.38, 6.74, 0.3], [7.48, 9.54, 10.62], [8.36, 1.48, 8.81], [1.6, 4.3, 7.28], [10.02, 0.19, 6.09], [2.68, 1.91, 7.49], [3.13, 9.56, 6.64], [4.52, 10.54, 8.86], [7.92, 7.26, 7.5], [9.93, 0.65, 0.57], [5.44, 10.5, 3.45], [3.84, 1.75, 2.1], [0.93, 3.71, 4.55], [10.02, 7.88, 9.78], [4.19, 7.46, 3.08], [0.71, 2.7, 1.72], [5.67, 2.12, 8.31], [8.81, 3.17, 0.46], [8.12, 0.55, 3.18], [7.3, 10.08, 7.82], [10.43, 6.5, 2.94], [5.35, 8.0, 8.68], [7.67, 4.99, 2.04], [3.12, 4.75, 2.36], [7.88, 1.47, 5.99], [2.17, 8.86, 9.21], [1.7, 7.91, 1.31], [1.94, 6.5, 4.46], [8.26, 8.89, 4.64], [5.63, 8.66, 5.77], [1.98, 0.87, 10.22], [9.85, 5.28, 8.71], [7.78, 6.42, 10.59], [6.31, 1.09, 0.74], [9.58, 8.75, 1.64], [9.72, 3.06, 6.88], [3.47, 3.37, 9.95], [5.04, 5.96, 4.86], [2.09, 5.67, 9.84]], "Zn": [[3.41, 5.0, 0.44], [0.47, 4.79, 9.97], [3.16, 10.17, 10.27]]}}, "density": {"method": "The volume that VASP's r²SCAN+rVV10 gave after the learned potential's quench.", "known_error": "It was 4% from the measured density (root mean square) in 45 oxide glasses and dense films.", "g_per_cm3": 5.73}, "thermal_conductivity": {"method": "Calculated by the harmonic theory of Allen and Feldman, in r²SCAN+rVV10 without spin, by our plane-wave PAW DFT code. That relaxed the cell's atoms again at its volume, to 0.003 eV/Å, and found its force constants by perturbation theory, at 500 eV and Γ. They were interpolated to 4×4×4 wavevectors, with the long-ranged forces of the Born charges. A mode's diffusivity sums its couplings to the others by the heat flux, and we gave that sum's delta function a Gaussian's standard deviation of 1 meV, which is four spacings of the lower half of the modes. The modes have Bose–Einstein statistics, and the structure is frozen at every temperature. Anharmonicity, the long free paths of sound waves, any electrons' heat and a film's interfaces are left out.", "known_error": "It usually reads low, and it failed its check on films. For about 55 bulk oxide glasses at room temperature, it gave a median 0.8 of the measured value, and 0.65 to 1.1 for eight in ten. About a quarter of those were measured as diffusivities, which we multiplied by our own heat capacities. For 19 oxide and nitride films the median was 0.8 too, but that range was 0.5 to 1.6, and it predicted the changes between one laboratory's films no better than assuming none. In–Zn and In–Ga–Zn oxides read 0.45 to 0.75, and no oxide of Hf or Zr could be checked. Other temperatures are nearly unchecked, and the cold values can be much lower still, as Si₃N₄'s was at 100 K.", "at_300_k_w_per_m_k": 0.782, "along_x_y_and_z_at_300_k_w_per_m_k": [0.787, 0.731, 0.828], "by_temperature_w_per_m_k": {"100 K": 0.452, "150 K": 0.587, "200 K": 0.677, "250 K": 0.739, "300 K": 0.782, "400 K": 0.835, "500 K": 0.864, "600 K": 0.882}}, "dielectric_response": {"method": "Perturbation theory in r²SCAN+rVV10 by our DFT code, on a shifted 2×2×2 mesh, with the ions' part from the harmonic modes at Γ. One soft mode can dominate that part in a cell.", "known_error": "These weren't themselves checked against measurements. In 356 oxide cells both constants were a median 2% above those of a method in VASP, whose static constant erred by about 25% against measured oxides. That one was 1.6 to 1.8 times too high for five of nine films with much La or Zr, and only 0.4 to 0.6 of the four highest measured constants, those of Nb₂O₅, SrTa₂O₆, LaLuO₃ and a bismuth borate.", "electronic_dielectric_constant": 3.85, "static_dielectric_constant": 13.0, "mean_born_charges_e": {"Ga": 2.93, "In": 3.25, "O": -2.02, "Zn": 2.14}}, "run_times": ["r²SCAN+rVV10 relaxation, perturbation theory with a field and Allen–Feldman sums in our DFT code (101 atoms): 755 s on 16 vCPUs (AMD EPYC)."]}